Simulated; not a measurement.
{"formula": "Ce2(SeO3)3", "space_group": "Pnma", "property": "electric field gradients and quadrupole couplings", "method": {"name": "r²SCAN+U (U = 1 eV on Ce)", "program": "dft", "known_error": "In our tests on 74 crystals, none a known magnet or with a U, 83 quadrupole couplings lay typically 10% from the measured ones, but small ones can be far off, and in four salts with nearly degenerate d orbitals Fe's Mössbauer splittings were mostly 1.6 to 3 times too large."}, "notes": ["The gradients are for atoms at rest. Vzz is the tensor's principal value of largest size. A coupling is the size of eQVzz/h, for the isotope's tabulated quadrupole moment Q (Stone, IAEA, INDC(NDS)-0833, 2021). A site's number counts its element's sites in the structure's order.", "Spin–orbit coupling is left out, which can move the gradients at and beside Ce. In our tests it moved some heavy elements' by next to nothing, and Bi's in Bi₂Se₃ by over half.", "The gradients are those of the magnetic state, whose order, uneven filling of the orbitals or slight distortion can give a site a gradient or an asymmetry that the structure's symmetry forbids. Where it makes a site's atoms differ, the largest is given. An NQR line leaves out the hyperfine field of that order, which would split it.", "The remaining notes are on the crystal's structure and ground state.", "In our tests on UO₂, CeO₂ and CeF₃, the gap in r²SCAN+U was about 1 to 3 eV too narrow (against the measured gaps in Chen and Kaltsoyannis, J. Phys. Chem. C 126, 11426, 2022; Lukens et al., Chemical Science, 2023; and Itoh et al., Journal of Luminescence, 2009).", "r²SCAN+U can choose the wrong magnetic order, or give one to a crystal that really has none."], "caution": "Some of these results are doubtful; see the notes after them.", "structure": {"cell": {"a": 8.437, "b": 14.233, "c": 7.038}, "sites": [["Ce", "8d", 0.2013, 0.0637, 0.1827], ["Se", "4c", 0.4598, 0.25, 0.4061], ["Se", "8d", 0.0477, 0.1248, 0.6804], ["O", "4c", 0.1601, 0.25, 0.0709], ["O", "8d", 0.0547, 0.6549, 0.7588], ["O", "8d", 0.0755, 0.0408, 0.8536], ["O", "8d", 0.1147, 0.5731, 0.4124], ["O", "8d", 0.2023, 0.0981, 0.5343]], "relaxed_in": "r²SCAN+U (U = 1 eV on Ce)", "starting_structure": "a calculated one from the Materials Project"}, "values": {"sites": {"Ce": {"Vzz_1e21_V_per_m2": null}, "Se1": {"Vzz_1e21_V_per_m2": -35.7, "asymmetry": 0.04}, "Se2": {"Vzz_1e21_V_per_m2": -36.0, "asymmetry": 0.08}, "O1": {"Vzz_1e21_V_per_m2": 13.3, "asymmetry": 0.3, "Vzz_axis": "along a (towards a neighbouring Se)", "isotope": "17O", "quadrupole_coupling_size_MHz": 8.22, "highest_NQR_line_MHz": 2.42}, "O2": {"Vzz_1e21_V_per_m2": 13.0, "asymmetry": 0.26, "Vzz_axis": "towards a neighbouring Se", "isotope": "17O", "quadrupole_coupling_size_MHz": 8.07, "highest_NQR_line_MHz": 2.39}, "O3": {"Vzz_1e21_V_per_m2": 13.3, "asymmetry": 0.12, "Vzz_axis": "towards a neighbouring Se", "isotope": "17O", "quadrupole_coupling_size_MHz": 8.21, "highest_NQR_line_MHz": 2.46}, "O4": {"Vzz_1e21_V_per_m2": 13.9, "asymmetry": 0.2, "Vzz_axis": "towards a neighbouring Se", "isotope": "17O", "quadrupole_coupling_size_MHz": 8.6, "highest_NQR_line_MHz": 2.56}, "O5": {"Vzz_1e21_V_per_m2": 13.5, "asymmetry": 0.27, "Vzz_axis": "towards a neighbouring Se", "isotope": "17O", "quadrupole_coupling_size_MHz": 8.36, "highest_NQR_line_MHz": 2.48}}}, "ground_state": {"method": "r²SCAN+U", "program": "dft", "energy_above_hull_meV_per_atom": 0, "magnetic_order": "ferromagnetic", "kind_of_order_is_decided_in_this_method": false}, "notes_on_the_results": {"notes": ["In 10²¹ V/m², Vzz comes out as +6.57 (asymmetry 0.80) at Ce. That isn't given as a value, since the f shell may be partly filled, and this calculation can't be relied on for which of its orbitals are filled.", "By Löwdin's projections, O1's p orbital along the axis of Vzz holds 1.40 electrons, and the two across it 1.78 each on average; O4's p orbital along the axis of Vzz holds 1.39 electrons, and the two across it 1.78 each on average; O5's p orbital along the axis of Vzz holds 1.40 electrons, and the two across it 1.78 each on average. These counts move charge from anions to cations, so they compare only between sites with like neighbours, and to about 0.03 electron. In our tests such counts followed large changes of a gradient, but not always those of about 10%.", "Where the asymmetry is near 1, Vzz's sign and axis say little.", "The remaining notes are on the crystal's structure and ground state.", "The magnetic order is undecided, since the lowest states are too close to rank with confidence.", "The electrons with a U may settle in several states, and this is the lowest that a search found in this cell."]}, "run_times": {"this_property": ["r²SCAN+U single point with electric field gradients (56 atoms, 48 k-points, spin-polarised): 5.9 min on 16 vCPUs (Intel Xeon).", "r²SCAN+U single point (56 atoms, 48 k-points, spin-polarised): 6.7 min on 16 vCPUs (Intel Xeon).", "Together these used 3.4 vCPU-hours."]}}